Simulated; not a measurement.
{"series": "Reduction of Mo(IV) with 2 × L, at a net charge of −1, to Mo(III), with a proton for each electron", "what_changes": "the ligand L", "about": "These values are gathered from the members' own records, and the series may have further members that aren't given here. A pair of members is compared in the methods that have both. The methods disagree on it if two put it in opposite orders, each by more than any stated margin, and it's otherwise too close to tell if one is within that margin. Signs are counted likewise. A percentage is null where the mean size is within the margin. Agreement between methods doesn't show that they're right.", "quantities": [{"quantity": "standard potential against the hydrogen electrode, in V, with 12 outer waters", "methods_and_checks": ["Single points in def2-TZVPD and SMD water, with any CCSD(T) in a local approximation (DLPNO) and near its basis limit, on B3LYP-D4's structures and vibrations of the lowest forms that a learned potential proposed, at 25 °C. Any CCSD(T) has ωB97M-V's outer waters. All methods share their arrangements, which scatter by about 6 kJ/mol a solute, so small differences between members may be chance. Against 76 potentials that were measured, or follow from measured constants, ωB97M-V's values with 12 outer waters were 0.20 V off on average (34% of their mean size), with a mean error of +0.12. The other methods' average misses were: PBE0-D3(BJ) 0.19, r²SCAN-D4 0.31, CCSD(T) 0.08 (on 12). Between like-charged cases that differ only in the ion or the ligand, the 104 changes were off by 35% of their measured mean size, and 96% of the 83 of 0.2 V or more had the right sign. Within one oxidation state, the 46 changes were off by 14% of their measured mean size, and 100% of the 35 of 0.2 V or more had the right sign. The check of ωB97M-V, whose marks were 0.3 V, 50% and 85%, was passed."], "members": [{"member": "chloride", "note": "[MoCl₂(OH)₃(H₂O)]⁻ + H⁺ + e⁻ ⇌ [MoCl₂(OH)₂(H₂O)₂]⁻.", "ωB97M-V": 0.07, "PBE0-D3(BJ)": 0.02, "r²SCAN-D4": -0.28}, {"member": "fluoride", "note": "[MoF₂(OH)₃(H₂O)]⁻ + H⁺ + e⁻ ⇌ [MoF₂(OH)₂(H₂O)₂]⁻.", "ωB97M-V": -0.02, "PBE0-D3(BJ)": -0.05, "r²SCAN-D4": -0.33}], "agreement": {"margin": 0.05, "all methods": {"on_each_member's_sign": {"agree": 0, "disagree": 1, "too_close_to_tell": 1}, "on_each_pair's_order": {"agree": 0, "disagree": 0, "too_close_to_tell": 1}}, "PBE0-D3(BJ) against ωB97M-V": {"on_each_member's_sign": {"agree": 0, "disagree": 0, "too_close_to_tell": 2}, "on_each_pair's_order": {"agree": 1, "disagree": 0}, "mean_difference": -0.04, "mean_absolute_difference_as_percent_of_the_mean_size": null, "mean_absolute_difference_in_changes_between_members_as_percent_of_their_mean_size": 22.2}, "r²SCAN-D4 against ωB97M-V": {"on_each_member's_sign": {"agree": 0, "disagree": 1, "too_close_to_tell": 1}, "on_each_pair's_order": {"agree": 0, "disagree": 0, "too_close_to_tell": 1}, "mean_difference": -0.33, "mean_absolute_difference_as_percent_of_the_mean_size": null, "mean_absolute_difference_in_changes_between_members_as_percent_of_their_mean_size": 44.4}}}, {"quantity": "standard potential against the hydrogen electrode, in V, with no outer waters", "methods_and_checks": ["Single points in def2-TZVPD and SMD water, with any CCSD(T) in a local approximation (DLPNO) and near its basis limit, on B3LYP-D4's structures and vibrations of the lowest forms that a learned potential proposed, at 25 °C. Each species' form was chosen by ωB97M-V, allowing for outer waters, and so needn't be its lowest without them, or in another method. Against 76 potentials that were measured, or follow from measured constants, ωB97M-V's values with no outer waters were 0.47 V off on average (83% of their mean size), with a mean error of +0.43. The other methods' average misses were: PBE0-D3(BJ) 0.36, r²SCAN-D4 0.27, LC-ωPBE-D3(BJ) 0.44, CCSD(T) 0.29 (on 12). Between like-charged cases that differ only in the ion or the ligand, the 104 changes were off by 29% of their measured mean size, and 99% of the 83 of 0.2 V or more had the right sign. Within one oxidation state, the 46 changes were off by 18% of their measured mean size, and 100% of the 35 of 0.2 V or more had the right sign. The check of ωB97M-V, whose marks were 0.3 V, 50% and 85%, was missed."], "members": [{"member": "chloride", "note": "[MoCl₂(OH)₃(H₂O)]⁻ + H⁺ + e⁻ ⇌ [MoCl₂(OH)₂(H₂O)₂]⁻.", "ωB97M-V": -0.28, "PBE0-D3(BJ)": -0.41, "r²SCAN-D4": -0.69, "LC-ωPBE-D3(BJ)": -0.24}, {"member": "fluoride", "note": "[MoF₂(OH)₃(H₂O)]⁻ + H⁺ + e⁻ ⇌ [MoF₂(OH)₂(H₂O)₂]⁻.", "ωB97M-V": -0.45, "PBE0-D3(BJ)": -0.57, "r²SCAN-D4": -0.85, "LC-ωPBE-D3(BJ)": -0.4}], "agreement": {"margin": 0.05, "all methods": {"on_each_member's_sign": {"agree": 2, "disagree": 0}, "on_each_pair's_order": {"agree": 1, "disagree": 0}}, "PBE0-D3(BJ) against ωB97M-V": {"on_each_member's_sign": {"agree": 2, "disagree": 0}, "on_each_pair's_order": {"agree": 1, "disagree": 0}, "mean_difference": -0.125, "mean_absolute_difference_as_percent_of_the_mean_size": 34.2, "mean_absolute_difference_in_changes_between_members_as_percent_of_their_mean_size": 5.9}, "r²SCAN-D4 against ωB97M-V": {"on_each_member's_sign": {"agree": 2, "disagree": 0}, "on_each_pair's_order": {"agree": 1, "disagree": 0}, "mean_difference": -0.405, "mean_absolute_difference_as_percent_of_the_mean_size": 111.0, "mean_absolute_difference_in_changes_between_members_as_percent_of_their_mean_size": 5.9}, "LC-ωPBE-D3(BJ) against ωB97M-V": {"on_each_member's_sign": {"agree": 2, "disagree": 0}, "on_each_pair's_order": {"agree": 1, "disagree": 0}, "mean_difference": 0.045, "mean_absolute_difference_as_percent_of_the_mean_size": 12.3, "mean_absolute_difference_in_changes_between_members_as_percent_of_their_mean_size": 5.9}}}]}